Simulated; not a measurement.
{"formula": "NbV5Sn2", "space_group": "P-4m2", "property": "Bader charges", "method": {"name": "r²SCAN, with Bader's analysis of the density", "program": "our DFT code", "known_error": "In our tests on over 100 crystals, our DFT code's and VASP's mean charges of an element differed by 0.01 e in the median, and by about 0.3 e at most, in perchlorates, where our DFT code's match a calculation with all the electrons."}, "notes": ["Sites are numbered by element in the order of the structure's list, and are given only where an element's atoms differ by 0.05 e or more.", "A Bader charge is not an oxidation state: in a salt it's usually smaller, and in an alloy it also counts how the atoms share the space.", "Our own script averages the atoms' charges, and gives any maximum of the density on a bond between two like atoms of a non-metal or metalloid to those atoms.", "Electrons between the atoms, as in an electride, count as an atom's unless the density has a maximum there.", "The values leave out spin–orbit coupling.", "The remaining notes are on the crystal's structure and ground state.", "r²SCAN can give a metal moments that are too large, or that the real one lacks, and can choose the wrong order."], "caution": "The crystal's structure or ground state is in some doubt; see the notes after the results.", "structure": {"cell": {"a": 5.049, "c": 5.081}, "sites": [["Nb", "1a", 0, 0, 0], ["V", "1d", 0, 0, 0.5], ["V", "4k", 0.2478, 0.5, 0.2374], ["Sn", "2g", 0, 0.5, 0.7344]], "relaxed_in": "r²SCAN", "starting_structure": "a calculated one from the Open Quantum Materials Database"}, "values": {"mean_charges_e": {"Nb": 0.18, "V": 0.44, "Sn": -1.18}, "charges_of_unlike_sites_e": {"V1": 0.52, "V2": 0.42}, "mean_basin_volumes_Å3": {"Nb": 17.3, "V": 13.3, "Sn": 22.9}}, "ground_state": {"method": "r²SCAN", "program": "our DFT code", "energy_above_hull_meV_per_atom": 37, "magnetic_order": "antiferromagnetic", "kind_of_order_is_decided_in_this_method": false}, "notes_on_the_results": {"notes": ["The remaining notes are on the crystal's structure and ground state.", "The magnetic order is undecided, since the lowest states are too close to rank with confidence.", "In its magnetic order, a distortion strains the crystal by up to 0.4% and shifts atoms by up to 0.06 Å, which is averaged out in the structure that is given."]}, "run_times": {"this_property": ["Our DFT code, r²SCAN single point with Bader charges (16 atoms, 350 k-points, spin-polarised): 3.6 min on 16 vCPUs (AMD EPYC)."]}}